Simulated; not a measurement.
{"formula": "Co5Si", "space_group": "C2/m", "property": "orbital make-up of the electronic states", "method": {"name": "r²SCAN, with Löwdin's projections of the states", "program": "our DFT code", "known_error": "In our tests on 61 crystals, our DFT code and VASP agreed within 0.05 eV on a centre and 1 point on a share nine times in ten, but another choice of orbitals often changes a share by 10 to 60% of itself, and typically moves a centre by 0.1 eV, or by 0.3 for an early metal's d and 0.7 for a metal's p."}, "notes": ["Our DFT code projects the states on free atoms' orbitals, made orthogonal by Löwdin's method, and our own script averages over energy, so counts and shares are approximate.", "A shell's centre is the mean energy of the middle 80% of its filled states, over all its element's atoms, and its marks are the means around their 10% and 90% points. Its count includes its share of the bonds, so a formally empty shell has one too.", "Energies are from the Fermi level, and states are counted down to −12 eV, or −17 for Si 3p. A shell may have gaps between its marks, so its centre is a mean and needn't be a level. Weight in a distant band can pull a mark far out, and the centre too.", "Densities of states are of both spins, and are converged to about 5%, except beside narrow peaks and in dips. Those at the Fermi level are averaged over about 0.1 eV, so beside a steep edge they take in its tail.", "The rest of the states lies in shells that aren't named, such as most elements' outer s, or in no orbital, as between the atoms. Most metals' empty p shells aren't projected on, so their neighbours' counts and shares take in part of that weight.", "The remaining notes are on the crystal's structure and ground state.", "r²SCAN puts the magnetic metals Cr, Fe and Co too low in energy beside many of their compounds, so one that has been made can seem unstable, most of all where that element is among its competing phases.", "r²SCAN can give a metal moments that are too large, or that the real one lacks, and can choose the wrong order."], "values": {"filled_shells": {"Co 3d": {"electrons_per_atom": 7.8, "centre_eV": -3.02, "lower_mark_eV": -5.2, "upper_mark_eV": -1.0}, "Si 3p": {"electrons_per_atom": 3.2, "centre_eV": -5.29, "lower_mark_eV": -8.4, "upper_mark_eV": -1.7}}, "states_at_the_fermi_level_per_eV_per_atom": 0.65, "mean_states_per_eV_per_atom_in_ranges_from_the_fermi_level": {"−1.5 to 0 eV": 0.72, "−0.3 to 0 eV": 0.74, "0 to 0.3 eV": 0.76, "0 to 1.5 eV": 0.98}, "shares_at_the_fermi_level_percent": {"Co 3d": 87, "Si 3p": 5, "the rest": 9}, "states_at_the_fermi_level_per_eV_per_atom_of_its_element": {"Co 3d": 0.67, "Si 3p": 0.18}}, "structure": {"cell": {"a": 8.799, "b": 2.8, "c": 5.546, "beta": 108.41}, "sites": [["Co", "2a", 0, 0, 0], ["Co", "4i", 0.3378, 0, 0.1746], ["Co", "4i", 0.3382, 0, 0.6644], ["Si", "2c", 0, 0, 0.5]], "relaxed_in": "r²SCAN", "starting_structure": "a calculated one from the Alexandria database"}, "ground_state": {"method": "r²SCAN", "program": "our DFT code", "energy_above_hull_meV_per_atom": 39, "magnetic_order": "ferromagnetic"}, "notes_on_the_results": {"notes": ["Within 1.5 eV of the Fermi level the density of states, per eV and atom and averaged over about 0.1 eV, is highest (1.31) at +0.60 eV. It stays above half of that from +0.03 to +1.28 eV. Within 1.5 eV of the Fermi level it is lowest (0.49) at the upper end of that range.", "The remaining notes are on the crystal's structure and ground state.", "The crystal's relaxation began in space group Cm with 6 atoms in the primitive cell, and ended within 0.03 Å of the higher symmetry of space group C2/m."]}, "run_times": {"this_property": ["Our DFT code, r²SCAN single point with density of states (6 atoms, 1,183 k-points, 8,125-point k-mesh for the density of states, spin-polarised): 84 s on 16 vCPUs (AMD EPYC)."]}}